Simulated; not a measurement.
{"formula": "Bi2FeAlO6", "space_group": "R3", "property": "orbital make-up of the electronic states", "method": {"name": "r²SCAN+U (U = 2.5 eV on Fe), with Löwdin's projections of the states", "program": "our DFT code", "known_error": "In our tests on eleven compounds of Cr to Ni, VASP's U, which acts on other orbitals than our DFT code's, gave the d states 1 to 9 points more of the valence edge, in one made the lowest empty state another band's, and moved the d states' centre up by up to 0.4 eV and the anion's p down by up to 0.6 in the five where those were compared, while another choice of orbitals often changes a share by 10 to 60% of itself."}, "notes": ["Our DFT code projects the states on free atoms' orbitals, made orthogonal by Löwdin's method, and our own script averages over energy, so counts and shares are approximate.", "A shell's centre is the mean energy of the middle 80% of its filled states, over all its element's atoms, and its marks are the means around their 10% and 90% points. Its count includes its share of the bonds, so a formally empty shell has one too.", "What a shell has below the lowest energy that is counted, as in the 2s bands of N, O and F, is left out, so its count can be short.", "Energies are from the valence-band top, and states are counted down to −12 eV, or −17 for Bi 6s. A shell may have gaps between its marks, so its centre is a mean and needn't be a level. Weight in a distant band can pull a mark far out, and the centre too.", "The U lowers the filled states of the shell that it acts on and raises the empty ones, so these figures depend on its size.", "The shares of the highest filled and the lowest empty state are means over any states that are degenerate with them. Those within 0.3 eV can differ, since a flatter band nearby can outweigh that state.", "The rest of the states lies in shells that aren't named, such as most elements' outer s, or in no orbital, as between the atoms. Most metals' empty p shells aren't projected on, so their neighbours' counts and shares take in part of that weight.", "These states are calculated without spin–orbit coupling, which would split Bi 6p.", "The remaining notes are on the crystal's structure and ground state.", "In our tests on oxides, the gap in r²SCAN with a U missed measured ones by 0.5 eV on average, and was about as often too wide as too narrow.", "r²SCAN+U can choose the wrong magnetic order, or give one to a crystal that really has none."], "structure": {"cell": {"a": 5.488, "c": 13.665}, "sites": [["Bi", "3a", 0, 0, 0], ["Bi", "3a", 0, 0, 0.4974], ["Fe", "3a", 0, 0, 0.2234], ["Al", "3a", 0, 0, 0.7188], ["O", "9b", 0.1143, 0.7755, 0.7861], ["O", "9b", 0.124, 0.3573, 0.2907]], "relaxed_in": "r²SCAN+U (U = 2.5 eV on Fe)", "starting_structure": "a calculated one from the Open Quantum Materials Database"}, "values": {"filled_shells": {"Bi 6s": {"electrons_per_atom": 1.8, "centre_eV": -8.27, "lower_mark_eV": -9.8, "upper_mark_eV": -0.9}, "Bi 6p": {"electrons_per_atom": 1.3, "centre_eV": -3.6, "lower_mark_eV": -5.4, "upper_mark_eV": -1.5}, "Fe 3d": {"electrons_per_atom": 5.7, "centre_eV": -5.73, "lower_mark_eV": -7.0, "upper_mark_eV": -1.8}, "Al 3p": {"electrons_per_atom": 0.6, "centre_eV": -4.37, "lower_mark_eV": -7.9, "upper_mark_eV": -1.9}, "O 2p": {"electrons_per_atom": 5.1, "centre_eV": -2.65, "lower_mark_eV": -5.7, "upper_mark_eV": -0.6}}, "shares_within_0.3_eV_of_the_valence_band_top_percent": {"O 2p": 82, "Bi 6s": 9, "Fe 3d": 4, "Bi 6p": 3, "the rest": 2}, "shares_within_0.3_eV_of_the_conduction_band_bottom_percent": {"Fe 3d": 87, "O 2p": 8, "Bi 6p": 3, "the rest": 1}, "shares_of_the_highest_filled_state_percent": {"O 2p": 83, "Bi 6s": 9, "Fe 3d": 4, "Bi 6p": 2, "the rest": 2}, "shares_of_the_lowest_empty_state_percent": {"Fe 3d": 81, "Bi 6p": 10, "O 2p": 7, "the rest": 2}}, "ground_state": {"method": "r²SCAN+U", "program": "our DFT code", "energy_above_hull_meV_per_atom": 45, "magnetic_order": "antiferromagnetic"}, "run_times": {"this_property": ["Our DFT code, r²SCAN+U single point with density of states (20 atoms, 100 k-points, 700-point k-mesh for the density of states, spin-polarised): 3.6 min on 16 vCPUs (AMD EPYC)."]}}